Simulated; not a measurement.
{"formula": "HgGeS", "space_group": "P3m1", "property": "point defect", "of": {"defect": "Ge vacancy"}, "method": {"name": "r²SCAN+rVV10 supercell at one k-point, searched from several starting structures in PBEsol, corrected for its size, and set against HSE06's band edges", "program": "VASP 6.6.1, with our DFT code for the band edges and the permittivity, and pydefect 0.10.1 for the correction"}, "notes": ["Charges from +2 to −2 were calculated, in a supercell of 54 atoms whose images lie 10.3 Å apart. There, at one mean-value k-point, away from Γ, VASP relaxed 14 defect structures with PBEsol, and then, with r²SCAN+rVV10, the best at each charge that the defect held. A relaxation stops, often at its first step in the second functional, once it is predicted to gain under 4 meV more in the first or 8 meV in the second, and that gain is counted. One that runs out of steps may have up to 50 meV left. The size correction (after Kumagai and Oba) uses a static permittivity of 9.3 to 15.3 by axis.", "Only the nearest neighbours are listed, so longer bonds may be left out.", "The remaining notes are on the crystal's structure and ground state.", "Without spin–orbit coupling, a narrow gap in r²SCAN+rVV10 of a compound of Sb, Te, Hg or Tl can be too wide as well as too narrow."], "caution": "Some of these results are doubtful; see the notes after them.", "values": {"stable_charges": null, "transition_levels": null, "formation_energy_with_fermi_level_at_valence_band_top_eV": null, "formation_energy_with_fermi_level_in_mid_gap_eV": null}, "structure": {"cell": {"a": 3.438, "c": 7.331}, "sites": [["Hg", "1a", 0, 0, 0], ["Ge", "1b", "1/3", "2/3", 0.3986], ["S", "1c", "2/3", "1/3", 0.5833]], "relaxed_in": "r²SCAN+rVV10", "starting_structure": "a calculated one from the Alexandria database"}, "ground_state": {"method": "r²SCAN+rVV10", "program": "our DFT code", "energy_above_hull_meV_per_atom": 83, "magnetic_order": "none"}, "notes_on_the_results": {"notes": ["The band edges are HSE06's, by our DFT code, 1.0 eV apart. Aligned by the mean electrostatic potential, HSE06's valence-band top lies 0.17 eV below r²SCAN+rVV10's, and its conduction-band bottom 0.07 eV above r²SCAN+rVV10's, whose gap is 0.79 eV with the supercell's settings. These values leave out spin–orbit coupling, which narrows the ground state's gap by 0.08 eV. Unless it is said below, a deep level stays put while those edges move, so its depth changes by that edge's shift.", "The defect's levels aren't settled, since at a charge of +2, 0, −1 and −2 the whole cell rearranged. Started from the same rearrangement, the perfect supercell falls by 0.26 eV in PBEsol, so at the search's rough settings the crystal itself isn't stable.", "The study goes on without counting those runs of the defect, so none of the numbers below is settled. That leaves no calculated state at a charge of +2, −1 and −2, though one there may be stable. It may lie far lower, so any formation energy below may be far too high, and any charge beyond those that were calculated is a guess. As the Fermi level rises through the gap, the defect's charge goes from +1 to 0. (+1/0) lies 0.02 eV above the valence-band top and 1.01 eV below the conduction-band bottom.", "At a charge of 0, one Hg atom nearby moves 2.3 Å away from the site, and then has 4 Hg at 2.94 to 3.09 Å, 1 Ge at 3.30 Å and 1 S at 3.36 Å, while 3 other Hg atoms move 1.2 to 2.2 Å, and two S have formed a bond of 2.09 Å. At a charge of +1, with one unpaired electron, one Hg atom nearby moves 2.3 Å, and then has 4 Hg at 2.88 to 3.00 Å, 1 Ge at 3.15 Å and 1 S at 3.43 Å, while 4 other Hg atoms move 1.2 to 2.0 Å, and two S have formed a bond of 2.07 Å.", "Formation energy, not settled: 2.05 eV with the Fermi level in mid-gap (2.03 eV at the valence-band top and 2.05 eV at the conduction-band bottom), under the conditions of growth that favour the defect most, with a chemical potential, counted from the element at 0 K, of 0.00 eV for Ge, in equilibrium with elemental Ge. These energies put the crystal 83 meV per atom above its competing phases of other formulas, so it is taken as level with them, which narrows the chemical potentials' range or fixes them.", "At a charge of +2, 0, −1 and −2 at least one starting structure didn't settle, or rearranged the whole cell, and is left out.", "These further numbers aren't settled. States at a charge of +2, 0, −1 and −2 aren't counted, since the whole cell rearranged. If they are counted, then by r²SCAN+rVV10's own states, at +2, +1, 0, −1 and −2, (+2/0) lies 0.14 eV above the valence-band top, (0/−2) lies 0.31 eV below the conduction-band bottom and the uncounted state at a charge of −1 misses being stable by 0.89 eV. A rearranged cell's energy may include the 0.26 eV that the perfect supercell gains too. The formation energy in mid-gap is then 0.82 eV, under the conditions of growth that favour the defect most."], "on_the_method": {"known_error": "This sort of defect wasn't checked systematically, but donors' levels deeper than 0.1 eV were 0.4 eV from measured ones on average, and anion vacancies' 0.6 eV; formation energies were 0.5 eV off for Schottky and Frenkel pairs, nearly all in halides, and a like calculation of neutral oxygen vacancies was 0.8 eV off."}}, "run_times": {"this_property": ["Our DFT code, r²SCAN single point, 2 runs (3 atoms): 7 s (196 k-points) and 9 s (605 k-points) on 4 vCPUs (AMD EPYC).", "Our DFT code, r²SCAN single point with band energies, 3 runs (3 atoms, 405 k-points): from 5 s (bands at 21 k-points) to 13 s (bands at 214 k-points) on 4 vCPUs (AMD EPYC), summing to 25 s.", "Our DFT code, HSE06 single point with band energies (3 atoms, 243 k-points, bands at 6 k-points): 76 s on 16 vCPUs (Intel Xeon).", "Our DFT code, r²SCAN single point with band energies (3 atoms, 243 k-points, bands at 4 k-points): 7 s on 4 vCPUs (Intel Xeon).", "Our DFT code, r²SCAN DFPT Γ-point phonons, permittivity and Born charges with their ground state (3 atoms, 243 k-points, 1,944-point k-mesh for the density and further k-points of its own for the field's response): 2.1 min on 4 vCPUs (Intel Xeon).", "pydefect, finite-size charge corrections, 15 runs: 1 to 4 s each on 4 vCPUs (AMD EPYC), summing to 44 s.", "Its runs, timed or not, include those on the perfect crystal, and any on an element, but not those behind its hull of competing phases."]}}